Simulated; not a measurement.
{"formula": "WPd5Cu4", "space_group": "P4/mmm", "property": "Bader charges", "method": {"name": "r²SCAN, with Bader's analysis of the density", "program": "our DFT code", "known_error": "In our tests on over 100 crystals, our DFT code's and VASP's mean charges of an element differed by 0.01 e in the median, and by about 0.3 e at most, in perchlorates, where our DFT code's match a calculation with all the electrons."}, "notes": ["Sites are numbered by element in the order of the structure's list, and are given only where an element's atoms differ by 0.05 e or more.", "A Bader charge is not an oxidation state: in a salt it's usually smaller, and in an alloy it also counts how the atoms share the space.", "Our own script averages the atoms' charges, and gives any maximum of the density on a bond between two like atoms of a non-metal or metalloid to those atoms.", "Electrons between the atoms, as in an electride, count as an atom's unless the density has a maximum there.", "The values leave out spin–orbit coupling."], "structure": {"cell": {"a": 2.792, "c": 17.45}, "sites": [["W", "1a", 0, 0, 0], ["Pd", "1d", 0.5, 0.5, 0.5], ["Pd", "2h", 0.5, 0.5, 0.109], ["Pd", "2h", 0.5, 0.5, 0.306], ["Cu", "2g", 0, 0, 0.2101], ["Cu", "2g", 0, 0, 0.4031]], "relaxed_in": "r²SCAN", "starting_structure": "a calculated one from the Alexandria database"}, "values": {"mean_charges_e": {"W": 0.78, "Pd": -0.34, "Cu": 0.23}, "charges_of_unlike_sites_e": {"Pd1": -0.26, "Pd2": -0.46, "Pd3": -0.26}, "mean_basin_volumes_Å3": {"W": 14.3, "Pd": 15.5, "Cu": 11.1}}, "ground_state": {"method": "r²SCAN", "program": "our DFT code", "energy_above_hull_meV_per_atom": 32, "magnetic_order": "none"}, "run_times": {"this_property": ["Our DFT code, r²SCAN single point with Bader charges (10 atoms, 676 k-points): 35 s on 4 vCPUs (AMD EPYC)."]}}